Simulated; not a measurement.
{"formula": "Zr5MnSb2", "space_group": "I4/mcm", "property": "Bader charges", "method": {"name": "r²SCAN, with Bader's analysis of the density", "program": "our DFT code", "known_error": "In our tests on over 100 crystals, our DFT code's and VASP's mean charges of an element differed by 0.01 e in the median, and by about 0.3 e at most, in perchlorates, where our DFT code's match a calculation with all the electrons."}, "notes": ["Sites are numbered by element in the order of the structure's list, and are given only where an element's atoms differ by 0.05 e or more.", "A Bader charge is not an oxidation state: in a salt it's usually smaller, and in an alloy it also counts how the atoms share the space.", "Our own script averages the atoms' charges, and gives any maximum of the density on a bond between two like atoms of a non-metal or metalloid to those atoms.", "Electrons between the atoms, as in an electride, count as an atom's unless the density has a maximum there.", "The values leave out spin–orbit coupling.", "The remaining notes are on the crystal's structure and ground state.", "r²SCAN can give a metal moments that are too large, or that the real one lacks, and can choose the wrong order."], "structure": {"cell": {"a": 11.17, "c": 5.524}, "sites": [["Zr", "4b", 0, 0.5, 0.25], ["Zr", "16k", 0.0767, 0.2123, 0], ["Mn", "4a", 0, 0, 0.25], ["Sb", "8h", 0.1625, 0.6625, 0]], "relaxed_in": "r²SCAN", "starting_structure": "a calculated one, made by putting other elements into a structure from the Materials Project or the Crystallography Open Database and relaxing it with the learned potential PET-OMat"}, "values": {"mean_charges_e": {"Zr": 0.97, "Mn": -1.38, "Sb": -1.72}, "charges_of_unlike_sites_e": {"Zr1": 0.8, "Zr2": 1.01}, "mean_basin_volumes_Å3": {"Zr": 17.9, "Mn": 21.6, "Sb": 30.6}}, "ground_state": {"method": "r²SCAN", "program": "our DFT code", "energy_above_hull_meV_per_atom": 4, "magnetic_order": "antiferromagnetic"}, "notes_on_the_results": {"notes": ["The remaining notes are on the crystal's structure and ground state.", "Against the structure on which the magnetic orders were first compared, the lowest one's relaxation shifts atoms by up to 0.04 Å."]}, "run_times": {"this_property": ["Our DFT code, r²SCAN single point with Bader charges (32 atoms, 160 k-points, spin-polarised): 2.6 min on 16 vCPUs (AMD EPYC)."]}}